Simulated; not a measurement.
{"material": "amorphous Ge₉Te₅₃S₃₈", "family": "selector and phase-change alloys", "design": {"base": "Te", "second": "S", "second_percent": 38, "third": "Ge", "third_percent": 9, "fourth": null, "fourth_percent": 0}, "nominal_atomic_percent": {"Ge": 9.0, "S": 38.0, "Te": 53.0}, "method": "One cell of this glass, which learned potentials quenched from the melt and DFT then relaxed. One cell's values scatter about the glass's. The melts were cooled under a load, which was chosen to bring six trial glasses near their measured densities. So fast a quench leaves more disorder than a real glass has, and the composition may really crystallise or unmix. VASP then calculated the cells in r²SCAN+rVV10 at one k-point, without spin. A cell counts as relaxed if no force is over 0.15 eV/Å. A learned potential proposes how the ions follow a strain or a field, and directions in which it slides are pinned. That can leave one cell's modulus a fifth too high. The moduli are Voigt's averages, an upper bound. Neighbours are counted within 0.4 Å of the sum of their covalent radii but not across four-membered rings, and their means are over the atoms. The mean bond length averages each kind of bond's median. The formation energy is from the elements' crystals and molecules, whose runs had their own cutoff and k-meshes, with no correction. The electrons' responses are plain r²SCAN's. The spectrum is of independent electrons on a finer mesh, with the empty bands raised by HSE06's shift. Tauc's line is fitted where α is 100,000 to 400,000 per cm. The index is at 1550 nm, from that spectrum alone. The index leaves out the defects' absorption, below the Tauc gap or under 0.25 eV in r²SCAN. From that cut up to the foot of the range of Tauc's fit, or to 0.2 eV above the cut if that is higher, ε₂ is capped by a curve of Tauc's form, (1 − cut/E)², which is scaled to meet the spectrum there, so that ε₂ falls to zero with no step. That shape is a choice. The cut, and the share of ε₂ that the cap keeps, are the whole glass's. A nearly gapless cell's index can be a fifth from the others'.", "check_against_measurements": {"summary": "Against measurements on chalcogenide films and glasses, this method's mean error, and its root-mean-square error in a change, were: density 3% low and 4% (32 cases, and 1 with no value); Young's modulus 14% low and 20% (32 cases); index 7% high and 11% (18 cases); dielectric constant κ 4% high and 24% (8 cases, and 2 with no value); Tauc gap 22% low and 29% (27 cases). Over amorphous materials of all sorts, they were 1% high and 2% for 50 bond lengths, and 1% high and 13% for 53 coordination numbers. Between like materials the Tauc gap did no better than predicting no change. There were too few cases to judge dielectric constant κ. No formation energy or thermal conductivity was compared. The check didn't have the cap on the spectrum, so the errors with that are untested.", "properties": {"density": {"bar": "met", "least_change_taken_as_resolved": "10%"}, "Young's modulus": {"bar": "missed, with an error in a change of 20%, against a bar of 13% and 44% for predicting no change", "least_change_taken_as_resolved": "22%"}, "refractive index": {"bar": "missed, with an error in a change of 11%, against a bar of 3.5% and 22% for predicting no change", "least_change_taken_as_resolved": "13%"}, "mean bond length": {"bar": "missed, with an error in a change of 2.7% among films, against a bar of 2% and 22% for predicting no change", "least_change_taken_as_resolved": "4%"}, "mean coordination number": {"bar": "missed, with an error in a change of 13% (15% among films), against a bar of 10% and 69% for predicting no change", "least_change_taken_as_resolved": "17%"}}, "failed": {"Tauc gap, between like materials": "an error in a change of 29%, against a bar of 9% and 24% for predicting no change"}}, "atoms_in_the_cell": {"Ge": 9, "S": 38, "Te": 53}, "density_g_per_cm3": 4.507, "youngs_modulus_gpa": null, "mean_coordination": 2.22, "mean_bond_length_angstrom": 2.507, "formation_energy_ev_per_atom": 0.012, "refractive_index": 3.462, "tauc_gap_ev": 0.885, "bulk_modulus_gpa": null, "shear_modulus_gpa": null, "hse06_gap_between_levels_at_gamma_ev": null, "failures": ["It gave no response to a field. Its gap in r²SCAN is under 0.25 eV, which is too narrow for a finite field."], "structure_from_the_learned_potential": {"cubic_cell_side_angstrom": 14.581, "positions_angstrom": {"Ge": [[7.167, 7.128, 3.454], [6.181, 5.151, 8.872], [4.147, 10.28, 5.568], [1.002, 7.272, 6.09], [6.905, 10.021, 3.449], [13.898, 6.158, 8.267], [8.002, 4.845, 5.986], [11.909, 9.002, 9.093], [4.934, 11.776, 8.32]], "S": [[10.009, 5.156, 5.163], [9.708, 8.911, 8.834], [9.397, 12.756, 4.965], [6.383, 5.319, 4.478], [13.003, 9.846, 7.413], [11.407, 6.903, 13.024], [6.447, 13.199, 7.469], [4.795, 8.438, 6.61], [2.331, 6.323, 4.574], [13.5, 6.473, 6.099], [5.351, 9.442, 12.254], [5.446, 9.583, 14.244], [12.286, 6.865, 9.594], [5.747, 11.527, 4.643], [12.414, 12.753, 2.44], [3.128, 11.648, 7.036], [8.281, 6.53, 1.634], [1.435, 6.936, 8.265], [1.479, 8.999, 11.93], [2.443, 9.701, 4.207], [6.925, 3.246, 9.824], [5.419, 8.425, 2.884], [7.944, 10.992, 1.811], [12.632, 10.154, 10.896], [7.85, 6.167, 7.77], [9.441, 7.309, 12.662], [3.055, 13.468, 3.105], [7.638, 2.782, 6.781], [4.622, 5.006, 7.267], [14.162, 4.469, 11.043], [8.264, 8.657, 4.647], [11.91, 10.861, 2.069], [13.857, 4.036, 9.004], [5.658, 6.362, 10.604], [0.948, 9.491, 5.591], [1.223, 3.4, 11.58], [2.726, 0.446, 12.198], [4.27, 12.446, 10.303]], "Te": [[1.681, 14.214, 14.341], [3.337, 6.11, 13.61], [7.069, 14.252, 9.621], [9.322, 10.648, 12.351], [1.386, 13.74, 10.681], [14.43, 4.788, 0.452], [0.265, 1.355, 6.165], [10.142, 3.462, 3.207], [3.435, 0.15, 5.746], [11.132, 7.43, 2.341], [0.549, 12.984, 2.606], [6.349, 3.666, 1.018], [13.689, 0.768, 10.169], [12.716, 12.77, 13.389], [7.17, 1.436, 4.839], [13.149, 3.984, 3.584], [13.268, 1.507, 0.268], [2.8, 3.677, 8.105], [4.013, 1.246, 8.324], [12.546, 2.958, 6.169], [9.705, 13.952, 2.286], [3.576, 0.753, 1.651], [8.697, 8.944, 14.548], [3.259, 4.793, 11.034], [11.205, 11.202, 5.851], [6.022, 6.254, 0.0], [13.074, 13.014, 8.874], [4.486, 2.313, 4.411], [2.6, 4.384, 1.133], [5.943, 9.393, 8.585], [9.053, 10.921, 7.637], [6.456, 11.509, 11.263], [10.598, 2.231, 9.174], [7.199, 0.906, 12.757], [0.359, 9.963, 10.094], [11.31, 5.448, 0.395], [9.825, 14.114, 9.151], [13.473, 13.458, 6.113], [3.186, 10.146, 0.697], [7.973, 4.679, 11.517], [10.272, 0.609, 4.767], [10.369, 3.104, 11.74], [1.471, 4.04, 4.273], [5.028, 2.438, 13.529], [14.178, 1.152, 2.969], [1.915, 11.184, 13.175], [9.877, 13.104, 13.516], [13.799, 7.827, 2.966], [0.178, 7.58, 0.46], [12.536, 10.237, 14.297], [6.923, 0.142, 1.946], [10.488, 1.68, 0.696], [6.616, 13.162, 14.196]]}}, "structure_relaxed_by_dft": {"cubic_cell_side_angstrom": 14.707, "positions_angstrom": {"Ge": [[7.171, 7.052, 3.575], [6.175, 5.188, 8.817], [4.041, 10.429, 5.671], [1.017, 7.562, 6.214], [6.89, 9.928, 3.8], [14.193, 6.319, 8.457], [7.969, 4.639, 5.908], [12.088, 9.164, 9.272], [4.883, 11.886, 8.421]], "S": [[9.949, 4.894, 5.023], [9.912, 8.858, 8.812], [9.165, 12.539, 4.908], [6.312, 5.206, 4.449], [13.112, 10.21, 7.595], [11.927, 6.997, 13.129], [6.431, 13.364, 7.702], [4.537, 8.555, 6.732], [2.22, 6.666, 4.553], [13.651, 6.701, 6.33], [5.131, 9.438, 12.332], [5.594, 9.483, 14.273], [12.674, 7.092, 9.866], [5.803, 11.558, 4.855], [12.525, 12.96, 2.502], [3.11, 11.935, 7.066], [8.265, 6.574, 1.695], [1.578, 7.145, 8.357], [1.21, 8.906, 12.297], [2.375, 9.961, 4.234], [6.914, 3.263, 9.771], [5.441, 8.413, 3.02], [8.01, 10.594, 1.983], [12.669, 10.403, 11.078], [7.884, 6.046, 7.645], [10.157, 7.399, 12.182], [3.012, 13.81, 3.111], [7.5, 2.572, 6.656], [4.541, 4.947, 7.31], [14.257, 4.493, 11.216], [8.218, 8.511, 4.934], [12.077, 11.044, 2.271], [14.091, 4.162, 9.157], [5.766, 6.431, 10.558], [0.889, 9.769, 5.644], [1.226, 3.507, 11.816], [2.896, 0.598, 12.309], [4.209, 12.503, 10.456]], "Te": [[2.036, 14.211, 14.362], [3.287, 6.441, 13.744], [7.2, 14.251, 9.874], [9.608, 11.331, 11.842], [1.465, 14.169, 10.763], [14.47, 5.003, 0.529], [0.111, 1.541, 6.496], [10.288, 3.221, 2.871], [3.759, 0.244, 5.744], [10.966, 7.61, 2.25], [0.468, 13.198, 2.67], [6.048, 3.542, 0.931], [13.749, 0.893, 10.274], [13.253, 12.753, 13.688], [7.302, 1.383, 4.55], [13.337, 4.171, 3.67], [13.799, 1.798, 0.289], [2.874, 3.597, 8.402], [4.229, 1.219, 8.385], [12.544, 3.13, 6.18], [9.023, 12.768, 2.57], [3.539, 1.002, 1.77], [8.928, 9.108, 13.364], [3.246, 4.904, 11.33], [11.326, 10.997, 5.932], [6.139, 6.253, 0.272], [13.202, 13.229, 9.018], [4.282, 2.528, 4.385], [2.517, 4.775, 1.111], [5.749, 9.46, 8.701], [9.311, 10.971, 7.847], [6.277, 11.503, 11.354], [10.602, 2.063, 9.085], [7.915, 0.72, 13.064], [0.343, 10.208, 10.516], [11.31, 5.642, 0.339], [9.96, 14.057, 9.265], [13.78, 13.744, 6.25], [3.459, 10.13, 0.817], [8.044, 4.712, 11.382], [10.068, 0.765, 4.22], [10.23, 2.881, 11.719], [1.417, 4.372, 4.46], [5.712, 2.465, 13.151], [14.367, 1.221, 3.017], [2.031, 11.077, 13.455], [10.453, 13.25, 13.701], [13.612, 7.978, 3.147], [0.254, 7.889, 0.823], [12.617, 10.3, 14.626], [6.466, 14.15, 2.123], [11.041, 1.732, 0.389], [6.506, 13.254, 14.246]]}}, "notes_on_the_results": {"why_null": "Values of hse06_gap_between_levels_at_gamma_ev, youngs_modulus_gpa, bulk_modulus_gpa and shear_modulus_gpa that aren't known to be sound are left out."}, "run_times": ["melt and quench on a learned NEP in LAMMPS, and an anneal on PET-MAD-S 1.6, 6 runs (100 atoms): 1,146 to 1,179 s each on 4 vCPUs (AMD EPYC).", "r²SCAN+rVV10 relaxation in VASP, 6 runs (100 atoms): 976 to 2,310 s each on 16 vCPUs (AMD EPYC, Intel Xeon).", "a step in VASP, with no result, 3 runs: 107 to 161 s each on 16 vCPUs (AMD EPYC, Intel Xeon).", "r²SCAN+rVV10 elastic constants in VASP, 5 runs (100 atoms): 1,197 to 1,926 s each on 16 vCPUs (AMD EPYC, Intel Xeon).", "HSE06 levels in VASP, 3 runs (100 atoms): 233 to 400 s each on 16 vCPUs (AMD EPYC, Intel Xeon).", "r²SCAN optical spectrum in VASP, 3 runs (100 atoms): 458 to 1,597 s each on 16 vCPUs (AMD EPYC, Intel Xeon)."]}